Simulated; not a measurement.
{"formula": "LaCuGa3", "space_group": "I4mm", "property": "surface energy and work function", "of": {"face": "(1 0 1)", "terminations": ["Ga, with Cu at 0.46 Å beneath it as cut", "La, with Ga at 0.99 Å and Ga at 1.60 Å beneath it as cut"]}, "method": {"name": "r²SCAN on a slab", "program": "dft", "known_error": "In our r²SCAN tests, work functions were 0.2 eV too low on average and up to 0.7 (37 faces of 16 crystals), and five elements' mean surface energies within 21% of measurement; compounds' are untested."}, "notes": ["The surface stress is rough: in our test on one face of a metal, it went from 0.8 to 1.9 N/m with the mesh and the thickness.", "The cut breaks 24.9 La–Ga (3.19 to 3.37 Å), 12.5 Ga–Ga (2.67 to 3.02 Å), 8.3 La–Cu (3.34 Å) and 4.2 Cu–Ga (2.45 Å) bonds per nm², for the two new faces together.", "The slab's two sides differ, so its energy and stress are their means, and any pair of numbers is in the order of the terminations.", "The slab is bare and stoichiometric. A learned potential (PET-OMat) chose its cut and starting positions, from which r²SCAN relaxed it, with its middle held. A reconstruction may have been missed, and no other thickness was tried."], "caution": "The crystal's structure or ground state is in some doubt; see the notes after the results.", "values": {"mean_surface_energy_J_per_m2": 1.31, "work_function_eV": [4.51, 2.31], "mean_tensile_surface_stress_averaged_over_directions_N_per_m": 1.1, "outer_atoms_move_out_from_slab_middle_A": [{"Ga": -0.05}, {"La": -0.27}]}, "structure": {"cell": {"a": 4.275, "c": 10.422}, "sites": [["La", "2a", 0, 0, 0], ["Cu", "2a", 0, 0, 0.3644], ["Ga", "2a", 0, 0, 0.5962], ["Ga", "4b", 0, 0.5, 0.2494]], "relaxed_in": "r²SCAN", "starting_structure": "a measured one from the Crystallography Open Database", "slab": {"atoms": 20, "thickness_A": 15.8, "surface_cell": {"a": 4.28, "b": 6.02, "gamma": 110.8}}}, "ground_state": {"method": "r²SCAN", "program": "dft", "energy_above_hull_meV_per_atom": 0, "magnetic_order": "none"}, "notes_on_the_results": {"notes": ["Another cut of this face gives 1.31 J/m², as the mean of its two sides.", "The remaining notes are on the crystal's structure and ground state.", "Learned potentials relaxed some other structures of this formula and put them higher, and DFT didn't calculate them, so one may still be lower."]}, "run_times": {"this_property": ["The learned potential PET-OMat, first guess at the structure, which DFT may not use (5 atoms): 11 s on 4 vCPUs (AMD EPYC).", "The learned potential PET-OMat, screening and relaxations of candidate slabs, 3 runs (at most 112 atoms): from 32 s (1 face) to 1.9 min (12 faces) on 16 vCPUs, summing to 3.1 min.", "r²SCAN relaxation in a fixed cell, 4 runs (cell with vacuum, 5 steps): from 16 s (15 atoms, 81 k-points) to 2.2 min (40 atoms, 36 k-points) on 16 vCPUs (AMD EPYC), summing to 4.8 min.", "r²SCAN single point, 4 runs: from 42 s (10 atoms, 1,105 k-points) to 1.9 min (40 atoms, 65 k-points, cell with vacuum) on 16 vCPUs (AMD EPYC), summing to 5.0 min.", "r²SCAN single point, 4 runs: from 14 s (5 atoms, 13×13×13 k-mesh) to 62 s (5 atoms, 2,025 k-points) on 4 vCPUs (AMD EPYC), summing to 2.5 min.", "Together these used 3.6 vCPU-hours.", "These runs were for 4 cuts of its faces together."]}}